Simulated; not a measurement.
{"series": "Core levels of the products of the adsorption of Hthd on hydroxylated crystalline oxides", "what_changes": "the oxide", "about": "These values are gathered from the members' own records, and the series may have further members that aren't given here. A pair of members is compared in the methods that have both. The methods disagree on it if two put it in opposite orders, each by more than any stated margin, and it's otherwise too close to tell if one is within that margin. Signs are counted likewise. A percentage is null where the mean size is within the margin. Agreement between methods doesn't show that they're right.", "quantities": [{"quantity": "O 1s binding energy from the clean face's vacuum level, in eV", "methods_and_checks": ["Plane-wave PAW DFT in VASP 6.6.1, as the difference of total energies with and without a core hole, corrected on a surface for the hole's periodic images. Each functional takes the same structure, which r²SCAN+rVV10 in our DFT code relaxed, mostly from a learned potential's proposal. Each element's binding energies are tied to one measured line, so the functionals' agreement on their size shows little, and it's their changes between members that test them. The runs have a frozen core, and on our test molecules r²SCAN's 2p shifts of Al, Si, P and S were on average 6 to 7% larger than all-electron PySCF's, by up to 0.6 eV, and some metals' were off by as large a share or more. A small shift whose initial- and final-state parts nearly cancel can be off by a larger one. A member with unlike atoms of an element gives the sort that its note names. Unless the quantity names an element, that atom can be of another element from one member to the next, as the one that binds comes first. Outside metals each face has its own zero, its vacuum level, so a change of binding energy between faces includes that of their potentials, and spectra wouldn't show it as it stands. Members can differ in their site and coverage, and their own records have the known errors."], "members": [{"member": "hydroxylated monoclinic ZrO₂(-111), with 4.5 bridging OH per nm²", "note": "1s of O in C11H19O2, bonded to C, and to Zr of the surface; its sort is unchecked against measurements", "r²SCAN": 536.3, "HSE06": 536.24, "PBEsol": 536.39}, {"member": "hydroxylated monoclinic HfO₂(-111), with 2.3 terminal OH and 2.3 bridging OH per nm²", "note": "1s of O in C11H19O2, bonded to C, and to Hf of the surface; its sort is unchecked against measurements", "r²SCAN": 536.65, "HSE06": 536.57, "PBEsol": 536.72}], "agreement": {"margin": 0.1, "all methods": {"on_each_member's_sign": {"agree": 2, "disagree": 0}, "on_each_pair's_order": {"agree": 1, "disagree": 0}}, "HSE06 against r²SCAN": {"on_each_member's_sign": {"agree": 2, "disagree": 0}, "on_each_pair's_order": {"agree": 1, "disagree": 0}, "mean_difference": -0.07, "mean_absolute_difference_as_percent_of_the_mean_size": 0.0, "mean_absolute_difference_in_changes_between_members_as_percent_of_their_mean_size": 5.7}, "PBEsol against r²SCAN": {"on_each_member's_sign": {"agree": 2, "disagree": 0}, "on_each_pair's_order": {"agree": 1, "disagree": 0}, "mean_difference": 0.08, "mean_absolute_difference_as_percent_of_the_mean_size": 0.0, "mean_absolute_difference_in_changes_between_members_as_percent_of_their_mean_size": 5.7}}}, {"quantity": "shift from free Hthd's O bonded to C, in eV", "methods_and_checks": ["Plane-wave PAW DFT in VASP 6.6.1, as the difference of total energies with and without a core hole, corrected on a surface for the hole's periodic images. Each functional takes the same structure, which r²SCAN+rVV10 in our DFT code relaxed, mostly from a learned potential's proposal. Each element's binding energies are tied to one measured line, so the functionals' agreement on their size shows little, and it's their changes between members that test them. The runs have a frozen core, and on our test molecules r²SCAN's 2p shifts of Al, Si, P and S were on average 6 to 7% larger than all-electron PySCF's, by up to 0.6 eV, and some metals' were off by as large a share or more. A small shift whose initial- and final-state parts nearly cancel can be off by a larger one. A member with unlike atoms of an element gives the sort that its note names. Unless the quantity names an element, that atom can be of another element from one member to the next, as the one that binds comes first. Outside metals each face has its own zero, its vacuum level, so a change of binding energy between faces includes that of their potentials, and spectra wouldn't show it as it stands. Members can differ in their site and coverage, and their own records have the known errors."], "members": [{"member": "hydroxylated monoclinic ZrO₂(-111), with 4.5 bridging OH per nm²", "note": "1s of O in C11H19O2, bonded to C, and to Zr of the surface; counted from free Hthd's O bonded to C; its sort is unchecked against measurements", "r²SCAN": -0.66, "HSE06": -0.69, "PBEsol": -0.69}, {"member": "hydroxylated monoclinic HfO₂(-111), with 2.3 terminal OH and 2.3 bridging OH per nm²", "note": "1s of O in C11H19O2, bonded to C, and to Hf of the surface; counted from free Hthd's O bonded to C; its sort is unchecked against measurements", "r²SCAN": -0.31, "HSE06": -0.35, "PBEsol": -0.37}], "agreement": {"margin": 0.1, "all methods": {"on_each_member's_sign": {"agree": 2, "disagree": 0}, "on_each_pair's_order": {"agree": 1, "disagree": 0}}, "HSE06 against r²SCAN": {"on_each_member's_sign": {"agree": 2, "disagree": 0}, "on_each_pair's_order": {"agree": 1, "disagree": 0}, "mean_difference": -0.035, "mean_absolute_difference_as_percent_of_the_mean_size": 7.2, "mean_absolute_difference_in_changes_between_members_as_percent_of_their_mean_size": 2.9}, "PBEsol against r²SCAN": {"on_each_member's_sign": {"agree": 2, "disagree": 0}, "on_each_pair's_order": {"agree": 1, "disagree": 0}, "mean_difference": -0.045, "mean_absolute_difference_as_percent_of_the_mean_size": 9.3, "mean_absolute_difference_in_changes_between_members_as_percent_of_their_mean_size": 8.6}}}, {"quantity": "C 1s binding energy from the clean face's vacuum level, in eV", "methods_and_checks": ["Plane-wave PAW DFT in VASP 6.6.1, as the difference of total energies with and without a core hole, corrected on a surface for the hole's periodic images. Each functional takes the same structure, which r²SCAN+rVV10 in our DFT code relaxed, mostly from a learned potential's proposal. Each element's binding energies are tied to one measured line, so the functionals' agreement on their size shows little, and it's their changes between members that test them. The runs have a frozen core, and on our test molecules r²SCAN's 2p shifts of Al, Si, P and S were on average 6 to 7% larger than all-electron PySCF's, by up to 0.6 eV, and some metals' were off by as large a share or more. A small shift whose initial- and final-state parts nearly cancel can be off by a larger one. A member with unlike atoms of an element gives the sort that its note names. Unless the quantity names an element, that atom can be of another element from one member to the next, as the one that binds comes first. Outside metals each face has its own zero, its vacuum level, so a change of binding energy between faces includes that of their potentials, and spectra wouldn't show it as it stands. Members can differ in their site and coverage, and their own records have the known errors."], "members": [{"member": "hydroxylated monoclinic ZrO₂(-111), with 4.5 bridging OH per nm²", "note": "1s of C in C11H19O2, bonded to O and 2 C; its own record has a doubt; its sort is unchecked against measurements. Its energy was slow to settle, probably as electrons drifted into a level that the hole pulls down, so every functional's value may include some or all of that transfer.", "HSE06": 291.7, "PBEsol": 291.45}, {"member": "hydroxylated monoclinic HfO₂(-111), with 2.3 terminal OH and 2.3 bridging OH per nm²", "note": "1s of C in C11H19O2, bonded to O and 2 C; its sort is unchecked against measurements", "r²SCAN": 291.91, "HSE06": 292.12, "PBEsol": 291.86}]}, {"quantity": "shift from free Hthd's C bonded to O and 2 C, in eV", "methods_and_checks": ["Plane-wave PAW DFT in VASP 6.6.1, as the difference of total energies with and without a core hole, corrected on a surface for the hole's periodic images. Each functional takes the same structure, which r²SCAN+rVV10 in our DFT code relaxed, mostly from a learned potential's proposal. Each element's binding energies are tied to one measured line, so the functionals' agreement on their size shows little, and it's their changes between members that test them. The runs have a frozen core, and on our test molecules r²SCAN's 2p shifts of Al, Si, P and S were on average 6 to 7% larger than all-electron PySCF's, by up to 0.6 eV, and some metals' were off by as large a share or more. A small shift whose initial- and final-state parts nearly cancel can be off by a larger one. A member with unlike atoms of an element gives the sort that its note names. Unless the quantity names an element, that atom can be of another element from one member to the next, as the one that binds comes first. Outside metals each face has its own zero, its vacuum level, so a change of binding energy between faces includes that of their potentials, and spectra wouldn't show it as it stands. Members can differ in their site and coverage, and their own records have the known errors."], "members": [{"member": "hydroxylated monoclinic ZrO₂(-111), with 4.5 bridging OH per nm²", "note": "1s of C in C11H19O2, bonded to O and 2 C; counted from free Hthd's C bonded to O and 2 C (the mean of 2 such atoms, at 292.26 eV in r²SCAN, which lie from 292.21 to 292.31); its own record has a doubt; its sort is unchecked against measurements. Its energy was slow to settle, probably as electrons drifted into a level that the hole pulls down, so every functional's value may include some or all of that transfer.", "HSE06": -0.76, "PBEsol": -0.81}, {"member": "hydroxylated monoclinic HfO₂(-111), with 2.3 terminal OH and 2.3 bridging OH per nm²", "note": "1s of C in C11H19O2, bonded to O and 2 C; counted from free Hthd's C bonded to O and 2 C (the mean of 2 such atoms, at 292.26 eV in r²SCAN, which lie from 292.21 to 292.31); its sort is unchecked against measurements", "r²SCAN": -0.35, "HSE06": -0.34, "PBEsol": -0.4}]}, {"quantity": "shift from free Hthd's C bonded to 3 H and C, in eV", "methods_and_checks": ["Plane-wave PAW DFT in VASP 6.6.1, as the difference of total energies with and without a core hole, corrected on a surface for the hole's periodic images. Each functional takes the same structure, which r²SCAN+rVV10 in our DFT code relaxed, mostly from a learned potential's proposal. Each element's binding energies are tied to one measured line, so the functionals' agreement on their size shows little, and it's their changes between members that test them. The runs have a frozen core, and on our test molecules r²SCAN's 2p shifts of Al, Si, P and S were on average 6 to 7% larger than all-electron PySCF's, by up to 0.6 eV, and some metals' were off by as large a share or more. A small shift whose initial- and final-state parts nearly cancel can be off by a larger one. A member with unlike atoms of an element gives the sort that its note names. Unless the quantity names an element, that atom can be of another element from one member to the next, as the one that binds comes first. Outside metals each face has its own zero, its vacuum level, so a change of binding energy between faces includes that of their potentials, and spectra wouldn't show it as it stands. Members can differ in their site and coverage, and their own records have the known errors."], "members": [{"member": "hydroxylated monoclinic ZrO₂(-111), with 4.5 bridging OH per nm²", "note": "1s of C in C11H19O2, bonded to 3 H and C; counted from free Hthd's C bonded to 3 H and C (the mean of 6 such atoms, at 290.37 eV in r²SCAN, which lie from 290.15 to 290.46); its sort is unchecked against measurements", "r²SCAN": -0.84, "HSE06": -0.82, "PBEsol": -0.89}, {"member": "hydroxylated monoclinic HfO₂(-111), with 2.3 terminal OH and 2.3 bridging OH per nm²", "note": "1s of C in C11H19O2, bonded to 3 H and C; counted from free Hthd's C bonded to 3 H and C (the mean of 6 such atoms, at 290.37 eV in r²SCAN, which lie from 290.15 to 290.46); its sort is unchecked against measurements", "r²SCAN": -0.46, "HSE06": -0.44, "PBEsol": -0.5}], "agreement": {"margin": 0.1, "all methods": {"on_each_member's_sign": {"agree": 2, "disagree": 0}, "on_each_pair's_order": {"agree": 1, "disagree": 0}}, "HSE06 against r²SCAN": {"on_each_member's_sign": {"agree": 2, "disagree": 0}, "on_each_pair's_order": {"agree": 1, "disagree": 0}, "mean_difference": 0.02, "mean_absolute_difference_as_percent_of_the_mean_size": 3.1, "mean_absolute_difference_in_changes_between_members_as_percent_of_their_mean_size": 0.0}, "PBEsol against r²SCAN": {"on_each_member's_sign": {"agree": 2, "disagree": 0}, "on_each_pair's_order": {"agree": 1, "disagree": 0}, "mean_difference": -0.045, "mean_absolute_difference_as_percent_of_the_mean_size": 6.9, "mean_absolute_difference_in_changes_between_members_as_percent_of_their_mean_size": 2.6}}}, {"quantity": "shift from free Hthd's C bonded to H and 2 C, in eV", "methods_and_checks": ["Plane-wave PAW DFT in VASP 6.6.1, as the difference of total energies with and without a core hole, corrected on a surface for the hole's periodic images. Each functional takes the same structure, which r²SCAN+rVV10 in our DFT code relaxed, mostly from a learned potential's proposal. Each element's binding energies are tied to one measured line, so the functionals' agreement on their size shows little, and it's their changes between members that test them. The runs have a frozen core, and on our test molecules r²SCAN's 2p shifts of Al, Si, P and S were on average 6 to 7% larger than all-electron PySCF's, by up to 0.6 eV, and some metals' were off by as large a share or more. A small shift whose initial- and final-state parts nearly cancel can be off by a larger one. A member with unlike atoms of an element gives the sort that its note names. Unless the quantity names an element, that atom can be of another element from one member to the next, as the one that binds comes first. Outside metals each face has its own zero, its vacuum level, so a change of binding energy between faces includes that of their potentials, and spectra wouldn't show it as it stands. Members can differ in their site and coverage, and their own records have the known errors."], "members": [{"member": "hydroxylated monoclinic ZrO₂(-111), with 4.5 bridging OH per nm²", "note": "1s of C in C11H19O2, bonded to H and 2 C; counted from free Hthd's C bonded to H and 2 C; its sort is unchecked against measurements", "r²SCAN": -0.8, "HSE06": -0.8, "PBEsol": -0.83}, {"member": "hydroxylated monoclinic HfO₂(-111), with 2.3 terminal OH and 2.3 bridging OH per nm²", "note": "1s of C in C11H19O2, bonded to H and 2 C; counted from free Hthd's C bonded to H and 2 C; its sort is unchecked against measurements", "r²SCAN": -0.43, "HSE06": -0.44, "PBEsol": -0.47}], "agreement": {"margin": 0.1, "all methods": {"on_each_member's_sign": {"agree": 2, "disagree": 0}, "on_each_pair's_order": {"agree": 1, "disagree": 0}}, "HSE06 against r²SCAN": {"on_each_member's_sign": {"agree": 2, "disagree": 0}, "on_each_pair's_order": {"agree": 1, "disagree": 0}, "mean_difference": -0.005, "mean_absolute_difference_as_percent_of_the_mean_size": 0.8, "mean_absolute_difference_in_changes_between_members_as_percent_of_their_mean_size": 2.7}, "PBEsol against r²SCAN": {"on_each_member's_sign": {"agree": 2, "disagree": 0}, "on_each_pair's_order": {"agree": 1, "disagree": 0}, "mean_difference": -0.035, "mean_absolute_difference_as_percent_of_the_mean_size": 5.7, "mean_absolute_difference_in_changes_between_members_as_percent_of_their_mean_size": 2.7}}}, {"quantity": "shift from free Hthd's C bonded to 4 C, in eV", "methods_and_checks": ["Plane-wave PAW DFT in VASP 6.6.1, as the difference of total energies with and without a core hole, corrected on a surface for the hole's periodic images. Each functional takes the same structure, which r²SCAN+rVV10 in our DFT code relaxed, mostly from a learned potential's proposal. Each element's binding energies are tied to one measured line, so the functionals' agreement on their size shows little, and it's their changes between members that test them. The runs have a frozen core, and on our test molecules r²SCAN's 2p shifts of Al, Si, P and S were on average 6 to 7% larger than all-electron PySCF's, by up to 0.6 eV, and some metals' were off by as large a share or more. A small shift whose initial- and final-state parts nearly cancel can be off by a larger one. A member with unlike atoms of an element gives the sort that its note names. Unless the quantity names an element, that atom can be of another element from one member to the next, as the one that binds comes first. Outside metals each face has its own zero, its vacuum level, so a change of binding energy between faces includes that of their potentials, and spectra wouldn't show it as it stands. Members can differ in their site and coverage, and their own records have the known errors."], "members": [{"member": "hydroxylated monoclinic ZrO₂(-111), with 4.5 bridging OH per nm²", "note": "1s of C in C11H19O2, bonded to 4 C; counted from free Hthd's C bonded to 4 C (the mean of 2 such atoms, at 290.85 eV in r²SCAN, which lie from 290.72 to 290.98); its sort is unchecked against measurements", "r²SCAN": -0.7, "HSE06": -0.7, "PBEsol": -0.73}, {"member": "hydroxylated monoclinic HfO₂(-111), with 2.3 terminal OH and 2.3 bridging OH per nm²", "note": "1s of C in C11H19O2, bonded to 4 C; counted from free Hthd's C bonded to 4 C (the mean of 2 such atoms, at 290.85 eV in r²SCAN, which lie from 290.72 to 290.98); its sort is unchecked against measurements", "r²SCAN": -0.31, "HSE06": -0.29, "PBEsol": -0.35}], "agreement": {"margin": 0.1, "all methods": {"on_each_member's_sign": {"agree": 2, "disagree": 0}, "on_each_pair's_order": {"agree": 1, "disagree": 0}}, "HSE06 against r²SCAN": {"on_each_member's_sign": {"agree": 2, "disagree": 0}, "on_each_pair's_order": {"agree": 1, "disagree": 0}, "mean_difference": 0.01, "mean_absolute_difference_as_percent_of_the_mean_size": 2.0, "mean_absolute_difference_in_changes_between_members_as_percent_of_their_mean_size": 5.1}, "PBEsol against r²SCAN": {"on_each_member's_sign": {"agree": 2, "disagree": 0}, "on_each_pair's_order": {"agree": 1, "disagree": 0}, "mean_difference": -0.035, "mean_absolute_difference_as_percent_of_the_mean_size": 6.9, "mean_absolute_difference_in_changes_between_members_as_percent_of_their_mean_size": 2.6}}}, {"quantity": "shift from the substrate's own line, of a surface atom that the species has changed, in eV", "methods_and_checks": ["Plane-wave PAW DFT in VASP 6.6.1, as the difference of total energies with and without a core hole, corrected on a surface for the hole's periodic images. Each functional takes the same structure, which r²SCAN+rVV10 in our DFT code relaxed, mostly from a learned potential's proposal. Each element's binding energies are tied to one measured line, so the functionals' agreement on their size shows little, and it's their changes between members that test them. The runs have a frozen core, and on our test molecules r²SCAN's 2p shifts of Al, Si, P and S were on average 6 to 7% larger than all-electron PySCF's, by up to 0.6 eV, and some metals' were off by as large a share or more. A small shift whose initial- and final-state parts nearly cancel can be off by a larger one. A member with unlike atoms of an element gives the sort that its note names. Unless the quantity names an element, that atom can be of another element from one member to the next, as the one that binds comes first. Outside metals each face has its own zero, its vacuum level, so a change of binding energy between faces includes that of their potentials, and spectra wouldn't show it as it stands. Members can differ in their site and coverage, and their own records have the known errors."], "members": [{"member": "hydroxylated monoclinic ZrO₂(-111), with 4.5 bridging OH per nm²", "note": "3d5/2 of surface Zr bonded to 6 O, and to O of the species; its sort is unchecked against measurements", "r²SCAN": 0.01, "HSE06": 0.03, "PBEsol": 0.02}, {"member": "hydroxylated monoclinic HfO₂(-111), with 2.3 terminal OH and 2.3 bridging OH per nm²", "note": "4f7/2 of surface Hf bonded to 6 O, and to O of the species; its sort is unchecked against measurements", "r²SCAN": 0.12, "HSE06": 0.14, "PBEsol": 0.12}], "agreement": {"margin": 0.1, "all methods": {"on_each_member's_sign": {"agree": 1, "disagree": 0, "too_close_to_tell": 1}, "on_each_pair's_order": {"agree": 0, "disagree": 0, "too_close_to_tell": 1}}, "HSE06 against r²SCAN": {"on_each_member's_sign": {"agree": 1, "disagree": 0, "too_close_to_tell": 1}, "on_each_pair's_order": {"agree": 1, "disagree": 0}, "mean_difference": 0.02, "mean_absolute_difference_as_percent_of_the_mean_size": null, "mean_absolute_difference_in_changes_between_members_as_percent_of_their_mean_size": 0.0}, "PBEsol against r²SCAN": {"on_each_member's_sign": {"agree": 1, "disagree": 0, "too_close_to_tell": 1}, "on_each_pair's_order": {"agree": 0, "disagree": 0, "too_close_to_tell": 1}, "mean_difference": 0.005, "mean_absolute_difference_as_percent_of_the_mean_size": null, "mean_absolute_difference_in_changes_between_members_as_percent_of_their_mean_size": 9.1}}}]}